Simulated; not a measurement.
{"formula": "BaCo2Al3", "space_group": "Cmcm", "property": "Bader charges", "method": {"name": "r²SCAN, with Bader's analysis of the density", "program": "our DFT code", "known_error": "In our tests on over 100 crystals, our DFT code's and VASP's mean charges of an element differed by 0.01 e in the median, and by about 0.3 e at most, in perchlorates, where our DFT code's match a calculation with all the electrons."}, "notes": ["A Bader charge is not an oxidation state: in a salt it's usually smaller, and in an alloy it also counts how the atoms share the space.", "Our own script averages the atoms' charges, and gives any maximum of the density on a bond between two like atoms of a non-metal or metalloid to those atoms.", "Electrons between the atoms, as in an electride, count as an atom's unless the density has a maximum there.", "The remaining notes are on the crystal's structure and ground state.", "r²SCAN puts the magnetic metals Cr, Fe and Co too low in energy beside many of their compounds, so one that has been made can seem unstable, most of all where that element is among its competing phases.", "r²SCAN can give a metal moments that are too large, or that the real one lacks, and can choose the wrong order."], "structure": {"cell": {"a": 10.829, "b": 8.046, "c": 5.029}, "sites": [["Ba", "4c", 0, 0.1436, 0.25], ["Co", "8e", 0.3043, 0, 0], ["Al", "4c", 0, 0.5665, 0.25], ["Al", "8g", 0.2055, 0.7689, 0.25]], "relaxed_in": "r²SCAN", "starting_structure": "a calculated one from the Alexandria database"}, "values": {"mean_charges_e": {"Ba": 1.04, "Co": -1.89, "Al": 0.92}, "mean_basin_volumes_Å3": {"Ba": 25.5, "Co": 22.4, "Al": 13.1}}, "ground_state": {"method": "r²SCAN", "program": "our DFT code", "energy_above_hull_meV_per_atom": 151, "magnetic_order": "antiferromagnetic"}, "run_times": {"this_property": ["Our DFT code, r²SCAN single point with Bader charges (24 atoms, 216 k-points, spin-polarised): 1.8 min on 16 vCPUs (Intel Xeon)."]}}